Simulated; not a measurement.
{"formula": "HgCr2S4", "space_group": "Fd-3m", "property": "a calculation that gave no result", "of": "the paramagnet's gap, local moment and mass enhancement, from its frontier d bands alone", "method": {"name": "DMFT on the frontier bands, starting from the crystal as relaxed in r²SCAN", "program": "Quantum ESPRESSO 7.5", "settings": {"bands": "r2scan", "kelvin": 600}, "in_general": "Dynamical mean-field theory, by quantum Monte Carlo without magnetic order, on only the r²SCAN d bands at the Fermi level, which must stand apart. U and J come from the constrained RPA, raised by 15% (PBEsol's by 30%) where only some d orbitals count. Only density–density terms are kept. Correlations between atoms, spin–orbit coupling and other bands, which may narrow a gap, are left out. Quantum ESPRESSO gives the bands, our DFT code U and J, w2dynamics the impurity's solution, and TRIQS the lattice sums. Our own scripts choose the bands, run the loop, fit the self-energy, and derive gaps, masses and γ."}, "notes": ["Its times may leave out other runs that it had begun."], "structure": {"origin_choice": 2, "cell": {"a": 10.295}, "sites": [["Hg", "8a", 0.125, 0.125, 0.125], ["Cr", "16d", 0.5, 0.5, 0.5], ["S", "32e", 0.2658, 0.2658, 0.2658]], "relaxed_in": "r²SCAN", "starting_structure": "a calculated one from the Materials Project"}, "notes_on_the_results": {"notes": ["In r²SCAN without spin, other bands cross Cr's d bands or pass the Fermi level beside them, so neither some of its d orbitals nor all five can be treated alone. Its states at the Fermi level are mostly of three d orbitals. Bands from beneath, with little of Cr's d character, cross or mix with their bands in 4% of the zone, about 0.8 eV below the Fermi level."]}, "run_times": {"this_calculation": ["Quantum ESPRESSO, r²SCAN ground state and orbital-projected bands (14 atoms): 3.5 min on 16 vCPUs (Intel Xeon)."]}}